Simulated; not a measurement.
{"formula": "NbVZn4", "space_group": "F-43m", "property": "magnetocrystalline anisotropy and orbital moments", "method": {"name": "r²SCAN with spin–orbit coupling, by second variation with a local stand-in for r²SCAN's exchange–correlation kernel in the spins' response", "program": "dft", "known_error": "We haven't tested its orbital moments against measurements."}, "notes": ["Orbital moments are means over a site's atoms, within atomic spheres, in second variation, and positive where parallel to the atom's spin.", "The finest k-mesh has 432 points, with 59 empty bands and a smearing of 0.1 eV.", "The remaining notes are on the crystal's structure and ground state.", "r²SCAN can give a metal moments that are too large, or that the real one lacks, and can choose the wrong order."], "values": {"anisotropy_constant_MJ_per_m3": null, "spin_magnetisation_T": 0.1, "orbital_moments_μB": {"spins along a": {"Nb": -0.034, "V": -0.033}}}, "structure": {"cell": {"a": 6.994}, "sites": [["Nb", "4a", 0, 0, 0], ["V", "4c", 0.25, 0.25, 0.25], ["Zn", "16e", 0.6247, 0.6247, 0.6247]], "relaxed_in": "r²SCAN", "starting_structure": "a calculated one from the Alexandria database"}, "ground_state": {"method": "r²SCAN", "program": "dft", "energy_above_hull_meV_per_atom": 60, "magnetic_order": "ferrimagnetic"}, "notes_on_the_results": {"notes": ["Spin–orbit coupling is added to the collinear state by second variation. In r²SCAN the spin moments within atomic spheres are Nb −0.63, V 1.49 μB.", "The crystal and its order are cubic, so to second order in the coupling no direction is favoured. The fourth-order constant that is left isn't calculated. In a metal it is usually some hundredths of a MJ/m³, but can be much more where an atom has a large orbital moment."]}, "run_times": {"this_property": ["r²SCAN single point with force-theorem magnetic anisotropy (6 atoms, 432 k-points, spin-polarised): 85 s on 4 vCPUs (Intel Xeon)."]}}